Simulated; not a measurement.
{"formula": "CrTeS", "space_group": "P3m1", "property": "relaxed structure and formation energy", "method": {"name": "r²SCAN+rVV10", "program": "dft", "known_error": "On layered crystals in our tests, it missed measured formation enthalpies by 0.08 eV per atom and volumes by 1.9% on average. Its competing phases and elements may have used any of our builds. Put on one zero, their energies agreed within 0.13 meV per atom in nine of ten, but about one magnetic run in fifty ended in another state."}, "notes": ["A learned potential took the relaxation's first steps, and DFT finished it. No distortion of lower symmetry was looked for, except any that an order of spins or orbitals brings, so the crystal may be unstable against one.", "The values with spin–orbit coupling rest on a further run, with no atom moved and the spins started along c. All the others leave it out.", "The hull is built from a list of measured and predicted phases of these elements, in the same method. Most of those were relaxed by a learned potential and then loosely by DFT, which in a few left the potential's cell as it was.", "In our tests the cohesive energies of 22 transition metals missed by 0.4 eV per atom on average, and a compound carries its elements' errors in proportion.", "The states at the Fermi level are averaged over about 0.1 eV.", "Without a U, r²SCAN+rVV10 can turn an insulating sulfide or selenide with moments into a metal, as r²SCAN did GaV₄S₈ in our tests, though most such metals had no gap in HSE06 either.", "r²SCAN+rVV10 can give a metal moments that are too large, or that the real one lacks, and can choose the wrong order.", "r²SCAN's large moments on Cr made several metals' volumes over 5% too large in our tests."], "structure": {"cell": {"a": 3.476, "c": 6.317}, "sites": [["Cr", "1a", 0, 0, 0], ["Te", "1b", "1/3", "2/3", 0.304], ["S", "1c", "2/3", "1/3", 0.8152]], "relaxed_in": "r²SCAN+rVV10", "before_relaxation": {"source": "a calculated one from the Alexandria database", "space_group": "P3m1", "cell": {"a": 3.483, "c": 6.618}, "sites": [["Cr", "1a", 0, 0, 0], ["Te", "1b", "1/3", "2/3", 0.2891], ["S", "1c", "2/3", "1/3", 0.8273]]}}, "values": {"formation_energy_eV_per_atom": -0.602, "energy_above_hull_meV_per_atom": 114, "cohesive_energy_eV_per_atom": 3.71, "band_gap_eV": 0.0, "states_at_fermi_level_per_eV_per_atom": 0.36, "unenhanced_sommerfeld_coefficient_mJ_per_K2_per_mol_of_atoms": 0.85, "density_g_per_cm3": 5.32, "volume_Å3_per_atom": 22.03, "magnetic_order": "ferromagnetic", "kind_of_order_is_decided_in_this_method": true, "net_moment_μB_per_formula_unit": 2.55, "formation_energy_with_spin_orbit_eV_per_atom": -0.602, "band_gap_with_spin_orbit_eV": 0.0, "states_at_fermi_level_with_spin_orbit_per_eV_per_atom": 0.37, "dimensions_of_bonding": 2, "is_polar": true, "nearest_neighbours_Å": {"Cr–S": 2.32, "Cr–Te": 2.78}, "neighbours": {"Cr": "3 S at 2.32 Å and 3 Te at 2.78 Å [CrS₃Te₃ octahedron, angles 77 to 97°]", "Te": "3 Cr at 2.78 Å", "S": "3 Cr at 2.32 Å"}, "shortest_distances_of_other_pairs_Å": {"Cr–Cr": 3.48}, "lowest_mixture_of_other_formulas": [{"formula": "Cr2S3", "space_group": "R-3", "share_of_atoms": 0.556, "formation_energy_eV_per_atom": -1.059, "structure_is_from": "the Materials Project"}, {"formula": "Cr5Te8", "space_group": "C2/m", "share_of_atoms": 0.289, "formation_energy_eV_per_atom": -0.442, "structure_is_from": "the Materials Project"}, {"formula": "Te", "share_of_atoms": 0.156}], "energy_above_that_mixture_meV_per_atom": 114}, "notes_on_the_results": {"notes": ["Through its 3 Te and 3 S, Cr shares edges with 6 Cr.", "The strongest bonds, judged by their lengths, form layers, and the shortest contact between those is Te–S at 3.80 Å.", "The formation energy is relative to antiferromagnetic bcc Cr, trigonal Te and orthorhombic S₈.", "Another structure of this formula, one from OQMD in space group F-43m, lies 8 meV per atom above the crystal."]}, "run_times": {"relaxation_and_ground_state": ["The learned potential PET-OMat, first guess at the structure, which DFT may not use (3 atoms): 18 s on 4 vCPUs (AMD EPYC).", "r²SCAN+rVV10 single point, 4 runs: from 5 s (3 atoms, 576 k-points, light settings) to 11 s (6 atoms, 288 k-points, spin-polarised, light settings) on 4 vCPUs (AMD EPYC), summing to 31 s.", "r²SCAN+rVV10 single point, 6 runs (spin-polarised, light settings): from 4 s (6 atoms, 288 k-points) to 12 s (12 atoms, 144 k-points) on 16 vCPUs (AMD EPYC), summing to 54 s.", "r²SCAN+rVV10 relaxation, 7 runs (spin-polarised): from 10 s (3 atoms, 726 k-points, 8 steps) to 48 s (12 atoms, 336 k-points, 6 steps) on 16 vCPUs (AMD EPYC), summing to 3.4 min.", "r²SCAN+rVV10 single point with band energies (3 atoms, 3,600 k-points, bands at 348 k-points, spin-polarised): 14 s on 16 vCPUs (AMD EPYC).", "r²SCAN+rVV10 single point with density of states (3 atoms, 2,601 k-points, spin-polarised): 13 s on 16 vCPUs (AMD EPYC).", "r²SCAN+rVV10+SOC single point with density of states (3 atoms, 2,601 k-points): 32 s on 16 vCPUs (AMD EPYC).", "Together these used 88 vCPU-minutes."]}}